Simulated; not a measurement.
{"formula": "HoAuSn", "space_group": "F-43m", "property": "dielectric response", "method": {"name": "r²SCAN perturbation theory, at 0 K", "program": "our DFT code", "known_error": "In our tests against measurements, in r²SCAN, electronic permittivities over 5, in transition metals' compounds, were typically 16% too high (12 crystals), and static ones from 20 to 40 were 16% off (20, mostly measured at room temperature), but no tested crystal had 4f in the core without being an oxide."}, "notes": ["The indices and the reflectance, at normal incidence, hold well below the gap and above the vibrations, and the polarisability is by Clausius and Mossotti's relation.", "The listed frequencies are harmonic, at Γ and transverse, with each degenerate set given once. Stability away from Γ wasn't calculated.", "The static permittivity is for a cell that keeps its shape, so it leaves out any part from a piezoelectric strain.", "The remaining notes are on the crystal's structure and ground state.", "Ho is calculated as trivalent, with its 4f electrons held in the core, so their moment and levels are left out. Its PAW file is pslibrary's, regenerated with an added f projector that was set by agreement with VASP.", "In an intermetallic compound, boride, carbide or silicide of a transition metal, the gap in r²SCAN can be too wide as well as too narrow.", "With spin–orbit coupling a gap in r²SCAN is usually too narrow, so it needn't be nearer the real one than the gap without.", "The ground state's values with spin–orbit coupling are our DFT code's without it, plus the changes that VASP finds in r²SCAN, since our DFT code can't add it with our PAW files that hold 4f electrons in the core."], "caution": "Some of these results are doubtful; see the notes after them.", "structure": {"cell": {"a": 6.657}, "sites": [["Ho", "4a", 0, 0, 0], ["Au", "4c", 0.25, 0.25, 0.25], ["Sn", "4b", 0.5, 0.5, 0.5]], "relaxed_in": "r²SCAN", "starting_structure": "a measured one from the Crystallography Open Database"}, "values": {"static_permittivity": 20.4, "electronic_permittivity": 19.5, "ionic_permittivity": 0.91, "refractive_index": 4.41, "principal_refractive_indices": [4.412, 4.412, 4.412], "birefringence": 0.0, "reflectance_below_the_gap": 0.397, "electronic_polarisability_Å3_per_formula_unit": 15.1, "static_permittivity_tensor": [[20.4, 0, 0], [0, 20.4, 0], [0, 0, 20.4]], "electronic_permittivity_tensor": [[19.5, 0, 0], [0, 19.5, 0], [0, 0, 19.5]], "born_charges_e": [{"site": "Ho", "mean": 1.41}, {"site": "Au", "mean": -1.5}, {"site": "Sn", "mean": 0.09}], "infrared_active_frequencies_cm-1": [131, 138], "permittivity_that_each_adds": [0.89, 0.02], "other_optical_frequencies_cm-1": [], "highest_polar_longitudinal_frequency_cm-1": 138}, "ground_state": {"method": "r²SCAN", "program": "our DFT code", "energy_above_hull_meV_per_atom": 0, "magnetic_order_without_4f_moments": "none"}, "notes_on_the_results": {"notes": ["The k-mesh may be coarse for the vibrations. It wasn't refined further, since a small error in their forces would change the static permittivity by under 4%.", "The least direct gap is only 1.13 eV in r²SCAN, whose gaps are usually too narrow, so the electronic permittivity and the figures that grow with it may be too large. In our tests r²SCAN's ε∞ was 7% above measurement in GaAs, but 29% in Cu₂O, whose band edge has d states.", "Of the 0.91 that the ions add to the mean permittivity, 0.89 comes from the vibration at 131 cm⁻¹ (kinetic energy 55% Au and 41% Ho). The polar vibrations' mean frequency, weighted by what each adds and taken over inverse squares, is 131 cm⁻¹.", "The lowest optical vibration's kinetic energy is 55% Au and 41% Ho, and the highest one's 72% Sn and 24% Ho.", "Spin–orbit coupling closes the gap in r²SCAN, so these values, which leave it out, may be far off.", "With so narrow a gap the electronic permittivity can be far off."]}, "run_times": {"this_property": ["Our DFT code, r²SCAN DFPT Γ-point phonons, permittivity and Born charges with their ground state (3 atoms, 7×7×7 k-mesh, 10×10×10 non-uniform k-mesh for the field's response in a reduced basis): 1.8 min on 4 vCPUs (AMD EPYC)."]}}